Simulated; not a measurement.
{"formula": "PbCuTe2O7", "space_group": "Pbcm", "property": "a calculation that gave no result", "of": {"calculation": "magnetocrystalline anisotropy", "settings": {"functional": "r2SCAN", "self-consistent": false}}, "method": {"name": "magnetocrystalline anisotropy, for the crystal as relaxed in r²SCAN+U (U = 3 eV on Cu)", "program": "dft"}, "notes": ["The remaining notes are on the crystal's structure and ground state.", "In our tests on ten oxides and oxychlorides of divalent Cu, the gap in r²SCAN with a U missed measured ones by 0.4 eV on average, and was from 1.0 too narrow to 0.4 too wide.", "r²SCAN+U can choose the wrong magnetic order, or give one to a crystal that really has none.", "Where Cu is beyond divalent, the gap and the moments can be false: r²SCAN with a U gave both to LaCuO₃, whose films are paramagnetic metals (Wang et al., arXiv:2504.07369, 2025)."], "structure": {"cell": {"a": 7.21, "b": 15.171, "c": 5.482}, "sites": [["Pb", "4d", 0.2197, 0.0353, 0.25], ["Cu", "4d", 0.2558, 0.6138, 0.25], ["Te", "4d", -0.0012, 0.8282, 0.25], ["Te", "4d", 0.4926, 0.3257, 0.25], ["O", "4c", 0.1097, 0.25, 0], ["O", "4d", 0.2388, 0.3879, 0.25], ["O", "4d", 0.2307, 0.7691, 0.25], ["O", "8e", 0.0711, 0.5891, 0.5028], ["O", "8e", 0.4476, 0.5987, 0.0052]], "relaxed_in": "r²SCAN+U (U = 3 eV on Cu)", "starting_structure": "a measured one from the Crystallography Open Database"}, "ground_state": {"method": "r²SCAN+U", "program": "dft", "energy_above_hull_meV_per_atom": 0, "magnetic_order": "antiferromagnetic"}, "notes_on_the_results": {"notes": ["The anisotropy is not settled, since second variation couldn't be solved, and self-consistent runs alone aren't made for an order of so low a symmetry. The finest k-mesh has 18 points, with a smearing of 0.05 eV."]}, "run_times": {"this_calculation": ["r²SCAN single point with force-theorem magnetic anisotropy, stopped by an error (88 atoms, 18 k-points, spin-polarised): 23 min on 16 vCPUs (AMD EPYC).", "r²SCAN single point (88 atoms, 18 k-points, spin-polarised): 2.4 min on 16 vCPUs (AMD EPYC).", "pymatgen, Ewald sums of magnetic dipoles: 1 s on 4 vCPUs (AMD EPYC).", "Together these used 6.7 vCPU-hours."]}}